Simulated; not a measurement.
{"formula": "La7Pt2Au2", "space_group": "Imm2", "property": "electric field gradients and quadrupole couplings", "method": {"name": "r²SCAN", "program": "dft", "known_error": "These runs use the DFT code's usual PAW data, as the ground state did."}, "notes": ["The gradients are for atoms at rest. Vzz is the tensor's principal value of largest size. A coupling is the size of eQVzz/h, for the isotope's tabulated quadrupole moment Q (Stone, IAEA, INDC(NDS)-0833, 2021). A site's number counts its element's sites in the structure's order.", "Spin–orbit coupling is left out, which can move the gradients at and beside Pt and Au. In our tests it moved some heavy elements' by next to nothing, and Bi's in Bi₂Se₃ by over half.", "The gradients are those of the magnetic state, whose order, uneven filling of the orbitals or slight distortion can give a site a gradient or an asymmetry that the structure's symmetry forbids. Where it makes a site's atoms differ, the largest is given. An NQR line leaves out the hyperfine field of that order, which would split it.", "The remaining notes are on the crystal's structure and ground state.", "r²SCAN can give a metal moments that are too large, or that the real one lacks, and can choose the wrong order."], "values": {"sites": {"La1": {"Vzz_1e21_V_per_m2": 5.61, "asymmetry": 0.19, "isotope": "139La", "quadrupole_coupling_size_MHz": 27.9, "highest_NQR_line_MHz": 5.96}, "La2": {"Vzz_1e21_V_per_m2": 2.64, "asymmetry": 0.47, "isotope": "139La", "quadrupole_coupling_size_MHz": 13.2, "highest_NQR_line_MHz": 2.75}, "La3": {"Vzz_1e21_V_per_m2": -4.26, "asymmetry": 0.53, "isotope": "139La", "quadrupole_coupling_size_MHz": 21.2, "highest_NQR_line_MHz": 4.41}, "La4": {"Vzz_1e21_V_per_m2": 11.2, "asymmetry": 0.12, "isotope": "139La", "quadrupole_coupling_size_MHz": 55.9, "highest_NQR_line_MHz": 12.0}, "Pt1": {"Vzz_1e21_V_per_m2": -33.5, "asymmetry": 0.3}, "Pt2": {"Vzz_1e21_V_per_m2": -31.1, "asymmetry": 0.12}, "Au": {"Vzz_1e21_V_per_m2": -20.9, "asymmetry": 0.35, "Vzz_axis": "at 83° to its shortest bond (to La)", "isotope": "197Au", "quadrupole_coupling_size_MHz": 277, "highest_NQR_line_MHz": 141}}}, "structure": {"cell": {"a": 4.082, "b": 16.436, "c": 10.041}, "sites": [["La", "2a", 0, 0, 0], ["La", "4d", 0, 0.1067, 0.3664], ["La", "4d", 0, 0.307, 0.581], ["La", "4d", 0, 0.384, 0.2178], ["Pt", "2a", 0, 0, 0.6295], ["Pt", "2b", 0, 0.5, 0.7136], ["Au", "4d", 0, 0.2382, 0.8717]], "relaxed_in": "r²SCAN", "starting_structure": "a calculated one from the Alexandria database"}, "ground_state": {"method": "r²SCAN", "program": "dft", "energy_above_hull_meV_per_atom": 43, "magnetic_order": "ferromagnetic", "kind_of_order_is_decided_in_this_method": false}, "notes_on_the_results": {"notes": ["By Löwdin's projections in the DFT code, Au's d orbitals hold 9.54 electrons, and dxy + dx²−y² − (dxz + dyz)/2 − dz² is −0.02, with z along the axis of Vzz. These counts move charge from anions to cations, so they compare only between sites with like neighbours, and to about 0.03 electron. A positive imbalance makes Vzz more positive, but uneven p orbitals, which aren't counted, often outweigh it.", "The gradient at Pt1 and Pt2 is what is left of large parts that cancel.", "The gradient at Au is less sure than the known error says. Those of linear gold(I) were 11 to 38% too small, and those of square-planar gold(III) up to 1.9 mm/s off, most of all where the measured one is near zero.", "At La1, La2, La3, La4, Pt1 and Pt2, a coarser mesh of k-points may change the gradient by up to a quarter, or by 0.04 × 10²¹ V/m² where it is small.", "We haven't compared a gradient at Pt1 and Pt2 with measurement, so the known error doesn't cover it."]}, "run_times": {"this_property": ["r²SCAN single point with electric field gradients (11 atoms, 576 k-points, spin-polarised): 3.9 min on 16 vCPUs (Intel Xeon).", "r²SCAN single point with electric field gradients on a coarser k-mesh as a check (11 atoms, 288 k-points, spin-polarised): 12 min on 4 vCPUs (Intel Xeon).", "r²SCAN single point, 2 runs (11 atoms, 288 k-points, spin-polarised): 1.9 to 4.3 min each on 16 vCPUs (AMD EPYC).", "Together these used 3.5 vCPU-hours."]}}